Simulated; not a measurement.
{"formula": "Sr3Pt2Sn7", "space_group": "Cmmm", "property": "orbital make-up of the electronic states", "method": {"name": "r²SCAN, with Löwdin's projections of the states", "program": "our DFT code", "known_error": "In our tests on 61 crystals, our DFT code and VASP agreed within 0.05 eV on a centre and 1 point on a share nine times in ten, but another choice of orbitals often changes a share by 10 to 60% of itself, and typically moves a centre by 0.1 eV, or by 0.3 for an early metal's d and 0.7 for a metal's p."}, "notes": ["Our DFT code projects the states on free atoms' orbitals, made orthogonal by Löwdin's method, and our own script averages over energy, so counts and shares are approximate.", "A shell's centre is the mean energy of the middle 80% of its filled states, over all its element's atoms, and its marks are the means around their 10% and 90% points. Its count includes its share of the bonds, so a formally empty shell has one too.", "Energies are from the Fermi level, and states are counted down to −12 eV, or −17 for Sn 5s and Sn 5p. A shell may have gaps between its marks, so its centre is a mean and needn't be a level. Weight in a distant band can pull a mark far out, and the centre too.", "Densities of states are of both spins, and are converged to about 5%, except beside narrow peaks and in dips. Those at the Fermi level are averaged over about 0.1 eV, so beside a steep edge they take in its tail.", "The rest of the states lies in shells that aren't named, such as most elements' outer s, or in no orbital, as between the atoms. Most metals' empty p shells aren't projected on, so their neighbours' counts and shares take in part of that weight.", "The empty d shell of Sr is projected on for the shares, and not for the counts.", "The d shell of Sr is wide enough to take in part of the neighbours' states, so its weight at the Fermi level can be too high.", "These states are calculated without spin–orbit coupling, which would split Pt 5d and Sn 5p."], "structure": {"cell": {"a": 4.723, "b": 28.755, "c": 4.771}, "sites": [["Sr", "2a", 0, 0, 0], ["Sr", "4j", 0, 0.3194, 0.5], ["Pt", "4i", 0, 0.1302, 0], ["Sn", "2c", 0.5, 0, 0.5], ["Sn", "4i", 0, 0.2211, 0], ["Sn", "4i", 0, 0.4148, 0], ["Sn", "4j", 0, 0.0852, 0.5]], "relaxed_in": "r²SCAN", "starting_structure": "a calculated one from the Alexandria database"}, "values": {"filled_shells": {"Pt 5d": {"electrons_per_atom": 9.1, "centre_eV": -3.62, "lower_mark_eV": -5.0, "upper_mark_eV": -1.9}, "Sn 5s": {"electrons_per_atom": 1.6, "centre_eV": -7.26, "lower_mark_eV": -9.5, "upper_mark_eV": -2.2}, "Sn 5p": {"electrons_per_atom": 2.9, "centre_eV": -2.74, "lower_mark_eV": -6.6, "upper_mark_eV": -0.6}}, "states_at_the_fermi_level_per_eV_per_atom": 0.48, "mean_states_per_eV_per_atom_in_ranges_from_the_fermi_level": {"−1.5 to 0 eV": 0.49, "−0.3 to 0 eV": 0.44, "0 to 0.3 eV": 0.44, "0 to 1.5 eV": 0.34}, "shares_at_the_fermi_level_percent": {"Sn 5p": 56, "Sr 4d": 19, "Sn 5s": 11, "Pt 5d": 9, "the rest": 5}, "states_at_the_fermi_level_per_eV_per_atom_of_its_element": {"Sr 4d": 0.36, "Pt 5d": 0.27, "Sn 5s": 0.088, "Sn 5p": 0.46}}, "ground_state": {"method": "r²SCAN", "program": "our DFT code", "energy_above_hull_meV_per_atom": 43, "magnetic_order": "none"}, "notes_on_the_results": {"notes": ["Within 1.5 eV of the Fermi level the density of states, per eV and atom and averaged over about 0.1 eV, is highest (0.54) at −1.10 eV. Within 1.5 eV of the Fermi level it is lowest (0.23) at +0.85 eV."]}, "run_times": {"this_property": ["Our DFT code, r²SCAN single point with density of states, 2 runs (12 atoms, 8×8×8 k-mesh, 14×14×14 k-mesh for the density of states): 79 to 96 s each on 16 vCPUs (AMD EPYC).", "Of these, the runs added for the analysis of the shells (methods run: r²SCAN) used 21 vCPU-minutes.", "Of these, the runs added for the analysis of the Fermi level (methods run: r²SCAN) used 26 vCPU-minutes.", "A calculation may also rest on runs that weren't added for it."]}}